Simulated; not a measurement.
{"formula": "Sr3Ag4Ga2", "space_group": "C2/m", "property": "electric field gradients and quadrupole couplings", "method": {"name": "r²SCAN", "program": "dft", "known_error": "In our tests on 74 crystals, 83 quadrupole couplings of various elements lay typically 10% from the measured ones, and within 25% four times in five, though small ones can be far off."}, "notes": ["The gradients are for atoms at rest. Vzz is the tensor's principal value of largest size. A coupling is the size of eQVzz/h, for the isotope's tabulated quadrupole moment Q (Stone, IAEA, INDC(NDS)-0833, 2021). A site's number counts its element's sites in the structure's order."], "caution": "Some of these results are doubtful; see the notes after them.", "structure": {"cell": {"a": 11.321, "b": 4.749, "c": 9.12, "beta": 109.78}, "sites": [["Sr", "2a", 0, 0, 0], ["Sr", "4i", 0.3624, 0, 0.3112], ["Ag", "4i", 0.1058, 0, 0.4217], ["Ag", "4i", 0.2769, 0, 0.9277], ["Ga", "4i", 0.3411, 0, 0.671]], "relaxed_in": "r²SCAN", "starting_structure": "a calculated one from the Alexandria database"}, "values": {"sites": {"Sr1": {"Vzz_1e21_V_per_m2": -2.68, "asymmetry": 0.18, "isotope": "87Sr", "quadrupole_coupling_size_MHz": 19.8, "highest_NQR_line_MHz": 3.29}, "Sr2": {"Vzz_1e21_V_per_m2": -1.02, "asymmetry": 0.28, "isotope": "87Sr", "quadrupole_coupling_size_MHz": 7.55, "highest_NQR_line_MHz": 1.25}, "Ag1": {"Vzz_1e21_V_per_m2": -8.82, "asymmetry": 0.34}, "Ag2": {"Vzz_1e21_V_per_m2": 12.4, "asymmetry": 0.55}, "Ga": {"Vzz_1e21_V_per_m2": 6.57, "asymmetry": 0.36, "Vzz_axis": "towards a neighbouring Ag", "isotope": "69Ga", "quadrupole_coupling_size_MHz": 27.2, "highest_NQR_line_MHz": 13.9}}}, "ground_state": {"method": "r²SCAN", "program": "dft", "energy_above_hull_meV_per_atom": 63, "magnetic_order": "none"}, "notes_on_the_results": {"notes": ["By Löwdin's projections, Ga's p orbital along the axis of Vzz holds 0.76 electrons, and the two across it 0.90 each on average. These counts move charge from anions to cations, so they compare only between sites with like neighbours, and to about 0.03 electron. In our tests an imbalance of under 0.2 electron followed the gradient poorly.", "At Sr1, Sr2, Ag1 and Ag2, a coarser mesh of k-points may change the gradient by up to a quarter, or by 0.04 × 10²¹ V/m² where it is small."]}, "run_times": {"this_property": ["r²SCAN single point with electric field gradients, 2 runs (9 atoms): 20 s (810 k-points) and 30 s (1,728 k-points) on 16 vCPUs (AMD EPYC).", "r²SCAN single point (9 atoms, 480 k-points): 19 s on 16 vCPUs (AMD EPYC).", "Together these used 18 vCPU-minutes."]}}